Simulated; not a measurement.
{"material": "amorphous SiO₂/largely crystalline HfO₂ with an oxide layer of 75% Na and 25% Mo", "family": "dipole layers between amorphous silica and largely crystalline hafnia", "design": {"dopant": "Na", "codopant": "Mo", "share": 25}, "added_cations_1e14_per_cm2": {"Mo": 1.81, "Na": 5.44}, "method": "Learned potentials made this structure. NEP89 quenched the two films, and PET-MAD relaxed them, and then, with every mass set to 25 u, melted the middle of the stack at 5000 K, held it at 3200 K for 4.5 ps, cooled it to 1400 K in 9 ps and then to 100 K, and relaxed it. r²SCAN at 500 eV (PAW, Γ point, dipole correction) then relaxed it for up to 12 steps, towards 0.12 eV/Å. Atoms tagged 0 stayed where the potentials put them, and those tagged 2 moved as one body. The undoped stacks' and crystalline oxides' values were calculated beforehand in the DFT code, with the same PAW files. A threshold shift is the vacuum step of a blank, which is the same stack with a layer of HfO₂, less this stack's.", "check_against_measurements": "This method missed its check: for six elements, differences between mean shifts were 0.32 V off, where 0.25 was allowed and predicting no change gives 0.44. That supports a large change's direction, and not its size. The other quantities are unchecked. No measured shift was compared for Mo. No measured shift was compared for Na.", "limits": "There is no silicon channel, gate metal or fixed charge, and the layer was put at the interface by hand. The potentials have no explicit long-range electrostatics. PET-MAD's energies favour large dipoles more than r²SCAN's do, so it probably exaggerates differences between layers. The slab's free faces can set its gap. The melt's height is fixed by an assumed volume for each oxide, which the added thickness mostly repeats.", "note": "This is one small glass. Its step scatters from glass to glass by 0.6 to 1.2 V, depending on the layer, so only the mean of many is a prediction. A state's shares are as the DFT code divides it among the atoms, and another division would give other shares.", "zero_of_the_shifts": "The blank only adds HfO₂ to HfO₂, which should shift nothing, yet its vacuum step lies 0.26 ± 0.05 V from that of the stack with no layer, for an unknown cause. So the zero of these shifts is unsure by about that much, and those from the blank were mostly more negative than the measured ones.", "threshold_shift_of_all_cells_V": {"mean": -1.388, "standard_error": 0.07, "cells": 127, "mean_from_the_stack_with_no_layer": -1.122}, "r2SCAN": {"vacuum_step_hafnia_less_silica_eV": -0.916, "slab_gap_eV": 2.515, "highest_filled_state_shares": {"Si": 0.0, "O": 0.94, "Hf": 0.06, "Na": 0.0, "Mo": 0.0}, "lowest_empty_state_shares": {"Si": 0.01, "O": 0.41, "Hf": 0.02, "Na": 0.01, "Mo": 0.56}, "threshold_shift_V": -0.244, "largest_force_left_eV_per_angstrom": 0.102, "dopants": {"Mo": {"effective_coordination_number": 4.4, "oxygen_bond_angstrom": 1.817, "share_of_its_oxygens_on_Si": 0.11, "share_of_its_oxygens_on_Hf": 0.78}, "Na": {"effective_coordination_number": 3.94, "oxygen_bond_angstrom": 2.305, "share_of_its_oxygens_on_Si": 0.48, "share_of_its_oxygens_on_Hf": 0.67}}, "Si_O_Si_bridges": 43, "oxygens_on_one_Si": 10, "O_O_bonds": 0}, "structure_from_the_learned_potentials": {"cell_angstrom": [10.5, 10.5, 29.0], "elements": "Si Si O O Si O Si O Si Si O O O O O O Si O O Si O O Si O O O O O Si O O O O Si O O Si Si O O Si O Si Si O O Si Si O O O O O O Si O O O O O O O Si O O Si O Si Si O O Si O O O O O O Hf O Hf O O O Hf O O O O O O O Hf O O Hf O O O Hf O Hf Hf Hf Hf O Hf O Hf Hf O Hf O O O O O Hf O O Hf Hf O O Hf Hf O O O O O O O O O Hf Hf O O O Hf O Hf Hf Na Mo O O Mo O O Na O Na O O Na O Na O Na", "tags": "01010000111000011101111001001111111001100001110001010110001110011110111022211112211121111122122211112122122121122121211221212111121112221121111211111111111111111", "positions_angstrom": [[4.026, 0.804, 6.096], [5.968, 6.714, 16.747], [7.85, 9.579, 5.25], [7.938, 6.121, 10.096], [6.425, 9.243, 6.008], [7.815, 1.216, 8.464], [9.622, 6.257, 5.926], [5.628, 2.714, 8.744], [4.499, 8.024, 11.592], [2.504, 2.735, 10.74], [1.569, 5.698, 11.56], [0.784, 2.546, 5.405], [5.471, 4.987, 5.457], [0.204, 5.222, 5.225], [9.85, 6.064, 7.544], [6.009, 8.428, 11.13], [7.173, 2.483, 9.226], [2.096, 9.809, 9.382], [6.724, 6.075, 7.518], [7.089, 5.36, 8.946], [10.372, 4.544, 9.729], [7.427, 2.167, 10.804], [0.346, 4.67, 11.269], [9.876, 7.841, 5.578], [8.093, 5.905, 5.416], [5.38, 3.946, 13.059], [2.8, 4.302, 5.345], [1.184, 4.244, 7.418], [8.216, 6.214, 11.716], [0.639, 2.872, 19.628], [3.376, 3.929, 10.049], [2.107, 1.857, 9.44], [3.259, 4.661, 17.477], [4.647, 4.01, 9.043], [5.648, 5.111, 9.662], [3.598, 0.368, 7.63], [8.024, 10.09, 8.374], [2.074, 6.831, 10.472], [4.52, 7.212, 13.004], [4.524, 2.376, 5.94], [1.084, 0.961, 5.709], [5.212, 10.276, 5.624], [9.383, 9.387, 5.82], [7.556, 8.95, 11.23], [9.522, 5.182, 12.078], [1.332, 0.262, 11.777], [1.238, 4.073, 5.806], [2.177, 0.593, 8.418], [4.113, 4.438, 7.597], [3.514, 2.182, 11.869], [6.049, 7.687, 5.609], [3.679, 7.066, 10.521], [2.629, 0.649, 5.228], [8.164, 9.377, 9.79], [7.386, 1.372, 12.278], [6.734, 9.429, 7.61], [9.28, 9.691, 7.425], [1.032, 0.646, 7.296], [7.832, 3.9, 8.748], [1.093, 3.219, 11.512], [1.553, 6.359, 9.014], [10.432, 10.447, 5.127], [4.257, 4.004, 6.04], [7.721, 10.288, 12.098], [7.09, 5.824, 12.766], [2.044, 9.611, 11.003], [1.338, 8.133, 11.087], [0.467, 5.274, 8.438], [4.713, 2.503, 12.949], [8.519, 7.811, 11.871], [3.561, 9.366, 11.68], [6.55, 6.152, 5.923], [5.369, 9.864, 23.061], [7.835, 8.445, 21.718], [2.819, 9.988, 23.174], [6.114, 8.23, 17.535], [5.511, 3.573, 16.076], [10.472, 1.121, 21.164], [9.864, 5.573, 16.216], [10.342, 10.016, 23.217], [9.671, 1.441, 22.864], [3.133, 8.326, 17.473], [0.132, 8.294, 21.216], [4.571, 6.633, 15.91], [9.438, 4.779, 22.731], [1.244, 6.334, 15.895], [6.19, 10.189, 19.451], [8.813, 6.717, 20.175], [5.3, 5.115, 21.044], [0.169, 4.874, 21.144], [2.93, 6.645, 23.102], [7.859, 4.593, 21.547], [10.128, 1.033, 19.049], [0.434, 3.104, 23.011], [8.304, 6.471, 23.192], [6.59, 10.049, 21.491], [8.417, 3.805, 18.823], [6.041, 1.178, 17.33], [0.386, 9.883, 14.654], [1.842, 3.048, 17.968], [5.399, 1.389, 21.255], [4.526, 8.544, 18.952], [4.074, 8.327, 22.612], [1.764, 3.1, 21.485], [7.287, 10.194, 17.709], [2.587, 8.354, 21.198], [1.475, 10.051, 21.568], [0.735, 1.406, 17.486], [4.126, 1.141, 22.865], [7.247, 3.093, 17.397], [1.879, 3.169, 15.81], [9.496, 8.12, 22.769], [0.244, 6.531, 23.073], [3.862, 6.609, 19.172], [2.664, 4.892, 21.258], [8.652, 3.941, 15.989], [5.652, 1.831, 23.873], [4.635, 4.728, 19.122], [3.341, 3.038, 19.554], [8.521, 3.051, 23.573], [6.8, 6.419, 21.675], [9.728, 5.072, 19.31], [7.91, 0.961, 22.143], [1.092, 6.722, 19.279], [4.193, 5.028, 22.766], [5.457, 5.806, 14.095], [3.644, 10.292, 19.186], [9.556, 7.255, 14.855], [8.788, 9.762, 19.031], [3.35, 3.105, 22.936], [0.818, 9.927, 19.494], [5.922, 3.15, 18.981], [0.47, 4.618, 17.688], [5.422, 6.857, 23.049], [2.604, 1.236, 21.344], [1.557, 6.555, 21.504], [4.714, 1.459, 18.977], [5.326, 8.231, 20.924], [5.882, 4.384, 23.553], [6.946, 6.357, 15.481], [2.361, 6.553, 17.548], [6.098, 5.568, 17.916], [10.011, 8.138, 19.189], [6.711, 2.898, 22.633], [2.281, 6.572, 13.909], [3.708, 3.347, 15.694], [8.307, 9.643, 15.941], [5.839, 1.378, 12.738], [9.874, 8.837, 15.598], [8.503, 1.986, 13.212], [3.938, 2.05, 14.342], [2.362, 0.509, 13.665], [0.185, 8.729, 17.178], [7.903, 3.971, 13.803], [3.576, 2.022, 17.266], [3.594, 4.763, 14.607], [10.055, 1.378, 11.639], [8.502, 1.415, 17.707], [9.824, 1.883, 15.523], [9.287, 6.593, 17.758], [2.111, 10.202, 17.505]]}, "structure_after_r2SCAN": {"cell_angstrom": [10.5, 10.5, 29.0], "elements": "Si Si O O Si O Si O Si Si O O O O O O Si O O Si O O Si O O O O O Si O O O O Si O O Si Si O O Si O Si Si O O Si Si O O O O O O Si O O O O O O O Si O O Si O Si Si O O Si O O O O O O Hf O Hf O O O Hf O O O O O O O Hf O O Hf O O O Hf O Hf Hf Hf Hf O Hf O Hf Hf O Hf O O O O O Hf O O Hf Hf O O Hf Hf O O O O O O O O O Hf Hf O O O Hf O Hf Hf Na Mo O O Mo O O Na O Na O O Na O Na O Na", "tags": "01010000111000011101111001001111111001100001110001010110001110011110111022211112211121111122122211112122122121122121211221212111121112221121111211111111111111111", "positions_angstrom": [[4.026, 0.804, 6.096], [5.571, 7.135, 16.474], [7.85, 9.579, 5.25], [7.983, 6.093, 10.063], [6.425, 9.243, 6.008], [7.815, 1.216, 8.464], [9.622, 6.257, 5.926], [5.628, 2.714, 8.744], [4.607, 7.944, 11.326], [2.536, 2.733, 10.696], [1.59, 5.695, 11.501], [0.784, 2.546, 5.405], [5.471, 4.987, 5.457], [0.204, 5.222, 5.225], [9.85, 6.064, 7.544], [6.134, 8.24, 10.85], [7.144, 2.447, 9.248], [2.04, 9.82, 9.384], [6.724, 6.075, 7.518], [7.102, 5.335, 8.939], [10.421, 4.492, 9.72], [7.216, 2.058, 10.827], [0.396, 4.631, 11.258], [9.876, 7.841, 5.578], [8.093, 5.905, 5.416], [5.359, 3.95, 12.961], [2.8, 4.302, 5.345], [1.184, 4.244, 7.418], [8.273, 6.211, 11.674], [-0.013, 3.309, 19.202], [3.346, 3.969, 10.004], [2.102, 1.868, 9.408], [2.6, 5.133, 17.036], [4.65, 4.013, 9.042], [5.666, 5.099, 9.664], [3.598, 0.368, 7.63], [8.024, 10.09, 8.374], [2.115, 6.821, 10.427], [4.582, 7.177, 12.736], [4.524, 2.376, 5.94], [1.084, 0.961, 5.709], [5.212, 10.276, 5.624], [9.383, 9.387, 5.82], [7.592, 8.883, 11.152], [9.552, 5.151, 12.053], [1.607, 0.218, 11.903], [1.238, 4.073, 5.806], [2.177, 0.593, 8.418], [4.113, 4.438, 7.597], [3.668, 2.135, 11.666], [6.049, 7.687, 5.609], [3.716, 7.017, 10.292], [2.629, 0.649, 5.228], [8.262, 9.444, 9.801], [7.263, 1.254, 12.281], [6.734, 9.429, 7.61], [9.28, 9.691, 7.425], [1.032, 0.646, 7.296], [7.836, 3.862, 8.802], [1.16, 3.194, 11.536], [1.492, 6.415, 8.993], [10.432, 10.447, 5.127], [4.257, 4.004, 6.04], [7.533, 10.154, 12.135], [7.15, 5.881, 12.756], [2.23, 9.614, 10.995], [1.53, 8.134, 11.18], [0.467, 5.274, 8.438], [4.662, 2.516, 12.895], [8.627, 7.798, 11.767], [3.819, 9.368, 11.379], [6.55, 6.152, 5.923], [4.542, 10.303, 22.671], [7.008, 8.883, 21.328], [1.993, 10.426, 22.784], [5.509, 8.696, 17.152], [5.01, 4.166, 15.759], [9.637, 1.608, 20.76], [9.044, 6.048, 15.768], [9.516, 10.454, 22.827], [8.844, 1.88, 22.474], [2.44, 8.622, 16.956], [-0.698, 8.747, 20.828], [4.356, 6.951, 15.429], [8.611, 5.217, 22.342], [0.528, 6.709, 15.489], [5.492, 10.678, 19.056], [8.029, 7.115, 19.794], [4.485, 5.528, 20.664], [-0.648, 5.279, 20.758], [2.104, 7.084, 22.712], [7.032, 5.032, 21.158], [9.441, 1.501, 18.634], [-0.392, 3.543, 22.621], [7.477, 6.909, 22.802], [5.764, 10.488, 21.101], [7.807, 4.058, 18.485], [5.403, 1.619, 16.927], [-0.17, 10.415, 14.364], [1.201, 3.496, 17.555], [4.572, 1.827, 20.866], [3.799, 8.906, 18.476], [3.247, 8.766, 22.223], [0.937, 3.539, 21.095], [6.61, 10.611, 17.311], [1.76, 8.793, 20.808], [0.649, 10.489, 21.178], [0.136, 1.841, 17.095], [3.299, 1.58, 22.475], [6.629, 3.432, 17.009], [1.371, 3.606, 15.333], [8.669, 8.558, 22.379], [-0.583, 6.969, 22.683], [3.042, 7.023, 18.809], [1.838, 5.331, 20.868], [8.053, 4.263, 15.615], [4.825, 2.27, 23.483], [3.947, 5.178, 18.713], [2.661, 3.486, 19.138], [7.695, 3.489, 23.183], [5.973, 6.858, 21.285], [9.003, 5.472, 18.901], [7.083, 1.399, 21.753], [0.297, 7.149, 18.951], [3.367, 5.467, 22.377], [5.366, 5.819, 13.97], [2.968, 10.676, 18.678], [8.983, 7.786, 14.462], [8.063, 10.198, 18.66], [2.523, 3.544, 22.546], [0.079, 10.393, 19.12], [5.239, 3.589, 18.556], [-0.196, 5.072, 17.288], [4.596, 7.296, 22.659], [1.777, 1.675, 20.954], [0.731, 6.993, 21.114], [4.048, 1.884, 18.593], [4.498, 8.692, 20.508], [5.055, 4.822, 23.163], [6.781, 6.661, 15.454], [1.504, 6.907, 17.224], [5.484, 6.164, 17.782], [9.196, 8.544, 18.823], [5.884, 3.336, 22.244], [2.114, 6.968, 13.783], [3.167, 3.739, 15.302], [7.636, 10.063, 15.537], [5.786, 1.36, 12.951], [9.242, 9.344, 15.223], [8.43, 1.883, 13.14], [3.645, 2.291, 14.186], [2.213, 0.518, 13.959], [-0.523, 9.129, 16.829], [7.72, 3.873, 13.357], [2.974, 2.475, 16.876], [3.259, 5.036, 14.093], [10.186, 1.048, 12.099], [7.893, 1.769, 17.226], [9.334, 2.221, 15.235], [8.598, 6.996, 17.414], [1.351, 10.509, 17.192]]}, "run_times": ["melt and quench of 2 cells with the learned potential PET-MAD, 64 runs (161 atoms): 1,928 to 7,036 s each on 4 vCPUs (AMD EPYC, Intel Xeon).", "r²SCAN relaxation, 127 runs (161 atoms): 103 to 718 s each on 16 vCPUs (AMD EPYC, Intel Xeon).", "HSE06 single point, 4 runs (161 atoms): 745 to 790 s each on 16 vCPUs (AMD EPYC, Intel Xeon)."]}